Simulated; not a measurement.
{"formula": "Y3MgAgAu2Al2", "space_group": "Amm2", "property": "electric field gradients and quadrupole couplings", "method": {"name": "r²SCAN", "program": "dft", "known_error": "These runs use's own PAW data, which differ from the ground state's."}, "notes": ["The gradients are for atoms at rest. Vzz is the tensor's principal value of largest size. A coupling is the size of eQVzz/h, for the isotope's tabulated quadrupole moment Q (Stone, IAEA, INDC(NDS)-0833, 2021). A site's number counts its element's sites in the structure's order.", "Spin–orbit coupling is left out, which can move the gradients at and beside Au. In our tests it moved some heavy elements' by next to nothing, and Bi's in Bi₂Se₃ by over half."], "caution": "Some of these results are doubtful; see the notes after them.", "values": {"sites": {"Y1": {"Vzz_1e21_V_per_m2": -3.44, "asymmetry": 0.87}, "Y2": {"Vzz_1e21_V_per_m2": 4.26, "asymmetry": 0.37}, "Mg": {"Vzz_1e21_V_per_m2": 0.11, "asymmetry": 0.71, "isotope": "25Mg", "quadrupole_coupling_size_MHz": 0.54, "highest_NQR_line_MHz": 0.15}, "Ag": {"Vzz_1e21_V_per_m2": null}, "Au": {"Vzz_1e21_V_per_m2": 23.9, "asymmetry": 0.27, "Vzz_axis": "along a", "isotope": "197Au", "quadrupole_coupling_size_MHz": 316, "highest_NQR_line_MHz": 160}, "Al": {"Vzz_1e21_V_per_m2": -0.85, "asymmetry": 0.21, "isotope": "27Al", "quadrupole_coupling_size_MHz": 3.0, "highest_NQR_line_MHz": 0.892}}}, "structure": {"cell": {"a": 4.015, "b": 12.808, "c": 7.545}, "sites": [["Y", "2a", 0, 0, 0], ["Y", "4d", 0, 0.2093, 0.3803], ["Mg", "2b", 0.5, 0, 0.3445], ["Ag", "2a", 0, 0, 0.5987], ["Au", "4e", 0.5, 0.1692, 0.0867], ["Al", "4e", 0.5, 0.1229, 0.7135]], "relaxed_in": "r²SCAN", "starting_structure": "a calculated one from the Open Quantum Materials Database"}, "ground_state": {"method": "r²SCAN", "program": "dft", "energy_above_hull_meV_per_atom": 13, "magnetic_order": "none"}, "notes_on_the_results": {"notes": ["In 10²¹ V/m², Vzz comes out as +2.07 (asymmetry 0.42) at Ag. That isn't given as a value, since it changes much with the k-points.", "By Löwdin's projections in the DFT code, Au's d orbitals hold 9.55 electrons, and dxy + dx²−y² − (dxz + dyz)/2 − dz² is +0.01, with z along the axis of Vzz. These counts move charge from anions to cations, so they compare only between sites with like neighbours, and to about 0.03 electron. A positive imbalance makes Vzz more positive, but uneven p orbitals, which aren't counted, often outweigh it.", "The gradient at Au is less sure than the known error says. Those of linear gold(I) were 11 to 38% too small, and those of square-planar gold(III) up to 1.9 mm/s off, most of all where the measured one is near zero.", "At Y1, Y2, Mg and Al, a coarser mesh of k-points may change the gradient by up to a quarter, or by 0.04 × 10²¹ V/m² where it is small.", "Where the asymmetry is near 1, Vzz's sign and axis say little."]}, "run_times": {"this_property": ["r²SCAN single point with electric field gradients (9 atoms, 2,112 k-points): 2.2 min on 4 vCPUs (Intel Xeon).", "r²SCAN single point with electric field gradients on a coarser k-mesh as a check (9 atoms, 960 k-points): 1.7 min on 4 vCPUs (Intel Xeon).", "r²SCAN single point (9 atoms, 448 k-points): 39 s on 4 vCPUs (AMD EPYC).", "Together these used 18 vCPU-minutes."]}}